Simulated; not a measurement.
{"formula": "GaAlF6", "space_group": "R-3", "property": "point defect", "of": {"defect": "interstitial Ga"}, "method": {"name": "HSE06 supercell at one k-point, with the atoms held where r²SCAN left them after a search in PBEsol, and corrected for its size", "program": "VASP 6.6.1, with our DFT code for the band gap and the permittivities, and pydefect 0.10.1 for the correction"}, "notes": ["Charges from +3 to +1 were calculated, in a supercell of 64 atoms whose images lie 9.8 Å apart. There, at one mean-value k-point, away from Γ, VASP relaxed nine defect structures with PBEsol, and then, with r²SCAN, the best at each charge that the defect held. A relaxation stops, often at its first step in the second functional, once it is predicted to gain under 4 meV more in the first or 8 meV in the second, and that gain is counted. One that runs out of steps may have up to 50 meV left. The size correction (after Kumagai and Oba) uses a static permittivity of 5.2 to 5.7 by axis.", "Only its likeliest places were calculated, so a lower one may have been missed. Only the nearest neighbours are listed, so longer bonds may be left out.", "The remaining notes are on the crystal's structure and ground state.", "The gap of a halide in r²SCAN is typically 25 to 35% too narrow, by our tests."], "caution": "Some of these results are doubtful; see the notes after them.", "structure": {"cell": {"a": 4.903, "c": 12.792}, "sites": [["Ga", "3a", 0, 0, 0], ["Al", "3b", 0, 0, 0.5], ["F", "18f", 0.0082, 0.3986, 0.2481]], "relaxed_in": "r²SCAN", "starting_structure": "a calculated one from the Alexandria database"}, "values": {"host_band_gap_eV": 8.92, "stable_charges": null, "transition_levels": [{"charges": "+3/+1", "above_valence_band_eV": 5.03, "below_conduction_band_eV": 3.9}, {"charges": "+1/0", "above_valence_band_eV": null, "below_conduction_band_eV": null}]}, "ground_state": {"method": "r²SCAN", "program": "our DFT code", "energy_above_hull_meV_per_atom": 4, "magnetic_order": "none"}, "notes_on_the_results": {"notes": ["VASP then ran HSE06 on three of the defect's structures and on the perfect cell, with the atoms held. Those are the states that were stable in r²SCAN or might become so, and the hybrid hasn't tested any other charge. The valence-band top is the perfect cell's highest level, moved by r²SCAN's step from its k-point to the true top, and the gap of 8.9 eV is HSE06's by our DFT code.", "The study in r²SCAN has these doubts. No charge more negative than +1 was calculated. The defect may rearrange again to take more carriers, so which of those are stable isn't known. The hybrid ran only on its structures, so a level beside a charge of 0 isn't settled here either.", "As the Fermi level rises through the gap, the defect's charge seems to go from +3 to +1, then 0. (+3/+1) lies 5.03 eV above the valence-band top and 3.90 eV below the conduction-band bottom. It takes more than one electron at once (negative U), and there the charge +2 lies 0.64 eV higher. (+1/0) isn't settled: at a charge of 0, its electron might trap itself in so polar a crystal, and no distortion that would trap it was calculated. It isn't known whether the defect can turn negative.", "Counting from the valence-band top, the study from r²SCAN's energies, in the same gap, has (+3/+1) at 4.98 eV; (+1/0) not settled. Not all of that study's levels are settled.", "At a charge of +3, it has 6 F at 1.83 to 2.02 Å, and one Ga atom has moved 2.0 Å away from it. At a charge of +1, it has 9 F at 2.24 to 2.61 Å.", "HSE06 often makes so wide a gap too narrow, by a few tenths of an eV or, in the widest, by over 2 eV, so levels may lie further from one edge or both than is given, and one just inside the true gap may be missed."], "on_the_method": {"known_error": "This sort of defect wasn't checked systematically, but donors' levels deeper than 0.1 eV were 0.3 eV from measured ones on average, and anion vacancies' 0.5 eV."}}, "run_times": {"this_property": ["Our DFT code, r²SCAN single point (8 atoms, 100 k-points): 5 s on 4 vCPUs (AMD EPYC).", "Our DFT code, HSE06 single point with band energies (8 atoms, 4×4×4 k-mesh, bands at 1 k-point): 15 s on 16 vCPUs (AMD EPYC).", "Our DFT code, r²SCAN single point with band energies (8 atoms, 6×6×6 k-mesh, bands at 4 k-points): 6 s on 4 vCPUs (AMD EPYC).", "Our DFT code, r²SCAN DFPT Γ-point phonons, permittivity and Born charges with their ground state (8 atoms, 100 k-points, further k-points of its own for the field's response): 11 s on 16 vCPUs (AMD EPYC).", "pydefect, finite-size charge corrections, 15 runs: 2 to 3 s each on 4 vCPUs, summing to 31 s.", "Its runs, timed or not, include those on the perfect crystal, and the semilocal search for the defect's structures."]}}